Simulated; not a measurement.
{"formula": "NbMoPd4", "space_group": "Pmmm", "property": "electric field gradients and quadrupole couplings", "method": {"name": "r²SCAN", "program": "our DFT code", "known_error": "In our tests on 74 crystals, 83 quadrupole couplings of various elements lay typically 10% from the measured ones, and within 25% four times in five, though small ones can be far off."}, "notes": ["The gradients are for atoms at rest. Vzz is the tensor's principal value of largest size. A coupling is the size of eQVzz/h, for the isotope's tabulated quadrupole moment Q (Stone, IAEA, INDC(NDS)-0833, 2021). A site's number counts its element's sites in the structure's order."], "caution": "Some of these results are doubtful; see the notes after them.", "values": {"sites": {"Nb": {"Vzz_1e21_V_per_m2": -3.73, "asymmetry": 0.44, "Vzz_axis": "along b", "isotope": "93Nb", "quadrupole_coupling_size_MHz": 28.9, "highest_NQR_line_MHz": 4.73}, "Mo": {"Vzz_1e21_V_per_m2": -1.46, "asymmetry": 0.26, "isotope": "95Mo", "quadrupole_coupling_size_MHz": 0.776, "highest_NQR_line_MHz": 0.23}, "Pd1": {"Vzz_1e21_V_per_m2": -4.43, "asymmetry": 0.12, "isotope": "105Pd", "quadrupole_coupling_size_MHz": 70.7, "highest_NQR_line_MHz": 21.1}, "Pd2": {"Vzz_1e21_V_per_m2": 3.39, "asymmetry": 0.9, "isotope": "105Pd", "quadrupole_coupling_size_MHz": 54.0, "highest_NQR_line_MHz": 14.5}}}, "structure": {"cell": {"a": 2.778, "b": 3.943, "c": 8.312}, "sites": [["Nb", "1a", 0, 0, 0], ["Mo", "1h", 0.5, 0.5, 0.5], ["Pd", "2q", 0, 0, 0.337], ["Pd", "2t", 0.5, 0.5, 0.1688]], "relaxed_in": "r²SCAN", "starting_structure": "a calculated one from the Open Quantum Materials Database"}, "ground_state": {"method": "r²SCAN", "program": "our DFT code", "energy_above_hull_meV_per_atom": 68, "magnetic_order": "none"}, "notes_on_the_results": {"notes": ["By Löwdin's projections, Nb's d orbitals hold 4.20 electrons, and dxy + dx²−y² − (dxz + dyz)/2 − dz² is +0.06, with z along the axis of Vzz. These counts move charge from anions to cations, so they compare only between sites with like neighbours, and to about 0.03 electron. A positive imbalance makes Vzz more positive, but uneven p orbitals, which aren't counted, often outweigh it.", "The gradient at Pd1 and Pd2 is what is left of large parts that cancel. In our repeats of gradients over 0.3 × 10²¹ V/m² that passed our other checks, our DFT code's and VASP's sizes differed by over a quarter at 3 of 36 sites of Pd and 12 of 55 of Pt.", "At Mo, Pd1 and Pd2, a coarser mesh of k-points may change the gradient by up to a quarter, or by 0.04 × 10²¹ V/m² where it is small.", "Where the asymmetry is near 1, Vzz's sign and axis say little."]}, "run_times": {"this_property": ["Our DFT code, r²SCAN single point with electric field gradients (6 atoms, 4,116 k-points): 12 s on 16 vCPUs (AMD EPYC).", "Our DFT code, r²SCAN single point with electric field gradients (6 atoms, 2,040 k-points): 62 s on 4 vCPUs (Intel Xeon).", "Our DFT code, r²SCAN single point (6 atoms, 936 k-points): 36 s on 4 vCPUs (Intel Xeon).", "Together these used 9.7 vCPU-minutes."]}}